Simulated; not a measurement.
{"film": "porous organosilicate glass (SiCOH) with two methyl groups to three Si", "guest": "Rb", "charge": "+1", "method": "Plane-wave PAW DFT in our DFT code, at Γ, in fixed periodic cells with one added atom of the guest. Many starts were proposed by a learned potential, and r²SCAN found every structure here, with a cutoff of 330 eV, coarse grids and a held total spin. Energies are single points at those structures, with a free spin and the program's search for lower electronic states, in r²SCAN, r²SCAN+rVV10 and PBEsol at 570 eV, and in HSE06 and DD-PBE0 at 510 eV. (The cutoffs are smooth, and the program's warnings quote their upper ends, 10% higher.) Another method may prefer another site, spin or path than r²SCAN's. DD-PBE0 is PBE0 with 1/ε∞ of exact exchange, here 0.54. A full shell with a wide gap was tested for a magnetic state only in r²SCAN. There is no spin–orbit coupling, and no thermal or zero-point term. A cell's highest filled and lowest empty Kohn–Sham levels are given where they lie at the guest, shifted for its images, which can put them outside the gap.", "cells": "The film is modelled by 5 periodic cells, with no surface, which were chosen from 12 for a low energy and a wide gap. Each was built from chosen groups, with no dangling bond, by Wooten, Winer and Weaire's bond switching on our own rough springs, at a chosen 1.12 g/cm³ and around a pore about 1 nm wide, so its chemistry is assumed, and a deposited film has more defects. The learned potential PET-MAD-S 1.6 then relaxed each, with or without a brief anneal, and kept whichever of 50 or more local disturbances lowered it, and r²SCAN+rVV10 relaxed it to zero stress. This record uses 3 of them.", "check_against_measurements": "This film and charge haven't been checked. In the method's main check, which it missed, singly charged ions' barriers in SiO₂ and As₂Se₃ were about a quarter too low. Six looser comparisons were from 56% too low to 31% too high, and four disputed or doubtful measurements were missed by factors of 2 to 9.", "known_errors": "Cells' barriers scatter by a median 21% of their mean. A missed chain leaves a barrier too high, and a missed site too low. Searched twice as hard from another seed, 11 barriers under 2.8 eV moved by a mean of 7% (37% at worst). Higher ones are usually too high: 11 moved by a mean of 12% (39% at worst), mostly downwards. The RPA, at r²SCAN's structures, differed from 113 full shells' barriers by a mean of 4%, and VASP's r²SCAN from 14 barriers by 1%. In cells four times as large, 9 barriers at charge +1 moved by a mean of 1.4%, and 3 other saddles weren't found again. Real films have rarer and deeper traps, and other defects, than a few small cells do.", "film_alone": {"atoms_in_a_cell": {"Si": 27, "C": 18, "O": 45, "H": 54}, "density_g_per_cm3": 1.29, "r²SCAN_permittivity_at_Γ_as_a_median_of_three_cells": {"static": 2.59, "optical": 1.85}, "gap_at_Γ_eV": {"r²SCAN": 6.39, "r²SCAN+rVV10": 6.26, "PBEsol": 5.65, "HSE06": 7.02, "DD-PBE0": 10.24}}, "definitions": "A cell's barrier is the highest top on the lowest chain of hops found that takes the guest from its lowest site to a site at least 10 Å away, and counts from the lowest site. The search, in r²SCAN, pulled the guest from the low sites in many directions, ran elastic bands between some of them, converged the saddles that mattered, and relaxed to both sides of each. The other methods were run only at the first site and r²SCAN's one or two highest tops, so they can miss their own highest. It's that atom's own barrier, with no field and no other defect. The charge is the whole cell's, and the barrier has no correction for its images. The film's strain energy is that of its atoms as they stand, with the guest taken away, over the untouched film. Its lasting change compares the last site with the first, each emptied and relaxed. Two of the film's atoms count as bonded up to 0.33 Å over their covalent radii's sum, unless both are Si, Ge, B or P and they share two or more N, O or C neighbours. A bond is listed as broken or made only if their distance also changes by over 0.5 Å, and a metal's contacts with metals, Si or Ge aren't listed.", "this_charge's_mean_energy_over_the_stablest_at_mid-gap_eV": {"r²SCAN": 0.0, "HSE06": 0.0}, "mean_barrier_eV": {"r²SCAN": 0.57, "r²SCAN+rVV10": 0.63, "PBEsol": 0.56, "HSE06": 0.51, "DD-PBE0": 0.51}, "methods_spread_percent_of_r²SCAN's": 21, "methods_agree_on_the_cells'_order": true, "rates": {"about": "log₁₀ of the rate a second of such a move, from each method's mean barrier, with an assumed prefactor of 10¹³ a second, no field, and the film and the charge unchanged. An error of 0.2 eV is 1.5 powers of ten at 400 °C.", "100 °C": {"r²SCAN": 5.3, "r²SCAN+rVV10": 4.5, "PBEsol": 5.4, "HSE06": 6.1, "DD-PBE0": 6.1, "r²SCAN's_slowest_and_fastest_cells": [2.6, 8.1]}, "400 °C": {"r²SCAN": 8.7, "r²SCAN+rVV10": 8.3, "PBEsol": 8.8, "HSE06": 9.2, "DD-PBE0": 9.2, "r²SCAN's_slowest_and_fastest_cells": [7.2, 10.3]}}, "by_cell": {"cell 1": {"search": "95 pulls and 2 bands met 63 sites and 12 converged saddles, in 6,149 force calls, of which the last 3,984 gained little or nothing.", "barrier_eV": {"r²SCAN": 0.77, "r²SCAN+rVV10": 0.84, "PBEsol": 0.75, "HSE06": 0.7, "DD-PBE0": 0.69}, "r²SCAN": {"lowest_site": {"film's_bonds_changed": "none", "neighbours_Å": "O 2.93, O 2.98, O 3.01, O 3.26, O 3.39, O 3.44, O 3.45", "guest's_Bader_charge_e": 0.93, "cell's_moment_μB": 0, "film's_strain_energy_eV": 0.32, "atoms_within_3.6_Å_of_the_guest_xyz": "O 1.55 -0.63 -2.41; O 1.39 2.63 0.25; O 1.08 -1.32 2.48; H -2.11 0.12 2.33; O -1.19 -2.37 1.90; H -0.65 -2.75 -1.83; O 0.77 1.19 3.08; O -0.69 2.88 1.76; O 2.85 1.34 -1.39; H -1.40 -1.47 -2.81"}, "highest_top": {"distance_from_the_lowest_site_Å": 4.3, "film's_bonds_changed_since_then": "none", "neighbours_Å": "O 2.85, O 2.93, H 2.99, H 3.11", "guest's_Bader_charge_e": 0.94, "cell's_moment_μB": 0, "film's_strain_energy_eV": 0.34, "atoms_within_3.6_Å_of_the_guest_xyz": "O 2.51 -1.04 -0.85; O 1.80 1.07 -2.05; H 1.10 -1.95 1.99; H -0.27 2.99 -0.80; H -1.04 2.18 -2.20; H 1.02 -3.14 0.66; C 1.68 -2.61 1.35; C -0.30 2.92 -1.89; Si 3.08 -1.76 0.52"}, "hops": [{"top_eV": 0.77, "neighbours_at_the_top_Å": "O 2.85, O 2.93, H 2.99, H 3.11", "next_site_eV": 0.42, "neighbours_there_Å": "O 2.84, H 2.88, O 2.98, H 2.98, O 3.17", "guest_moves_Å": 6.4, "film's_largest_move_Å": 1.1, "lesser_sites_passed": 3}, {"top_eV": 0.51, "neighbours_at_the_top_Å": "O 2.81, H 2.92, O 3.20", "next_site_eV": 0.41, "neighbours_there_Å": "O 3.00, O 3.02, H 3.03, O 3.03, H 3.03", "guest_moves_Å": 2.6, "film's_largest_move_Å": 1.0}, {"top_eV": 0.6, "top_is": "the highest point of a pull or a band, as no saddle converged", "neighbours_at_the_top_Å": "O 2.73, H 2.79, H 2.83, H 2.93, H 3.00, O 3.14", "next_site_eV": 0.22, "neighbours_there_Å": "H 2.83, O 2.86, O 2.92, O 3.23, O 3.23, O 3.24, O 3.25", "guest_moves_Å": 2.7, "film's_largest_move_Å": 2.6, "lesser_sites_passed": 1}], "film's_bonds_changed_at_the_end": "none", "lasting_change_in_the_film_eV": 0.04}}, "cell 2": {"search": "255 pulls and 7 bands met 75 sites and 14 converged saddles, in 9,344 force calls, of which the last 3,702 gained little or nothing.", "barrier_eV": {"r²SCAN": 0.59, "r²SCAN+rVV10": 0.61, "PBEsol": 0.54, "HSE06": 0.56, "DD-PBE0": 0.55}, "r²SCAN": {"lowest_site": {"film's_bonds_changed": "none", "neighbours_Å": "O 2.97, O 2.98, O 3.02, O 3.16", "guest's_Bader_charge_e": 0.94, "cell's_moment_μB": 0, "film's_strain_energy_eV": 0.3, "atoms_within_3.6_Å_of_the_guest_xyz": "O -0.48 2.76 0.97; O 2.91 -0.12 -0.65; O -1.91 2.11 -1.04; O 2.53 0.24 1.89; H 1.25 -0.64 -3.21"}, "highest_top": {"distance_from_the_lowest_site_Å": 10.6, "film's_bonds_changed_since_then": "none", "neighbours_Å": "H 2.73, O 2.77, H 2.88, O 3.00, O 3.08", "guest's_Bader_charge_e": 0.92, "cell's_moment_μB": 0, "film's_strain_energy_eV": 0.46, "atoms_within_3.6_Å_of_the_guest_xyz": "H 0.13 -2.64 -0.69; O -0.58 2.66 -0.51; H 1.80 -2.03 -0.98; O 1.81 2.05 -1.22; O 0.34 -0.49 -3.02; C 0.99 -2.64 -1.37; H -1.84 1.55 2.15; Si 0.50 2.86 -1.72; H 3.34 0.16 0.70"}, "hops": [{"top_eV": 0.35, "top_is": "the highest point of a pull or a band, as no saddle converged", "neighbours_at_the_top_Å": "H 2.87, O 2.92, H 3.06, O 3.23, O 3.26, O 3.35", "next_site_eV": 0.15, "neighbours_there_Å": "H 2.85, O 2.94, O 3.17, O 3.23, O 3.26, O 3.26", "guest_moves_Å": 5.7, "film's_largest_move_Å": 1.3}, {"top_eV": 0.22, "top_is": "the highest point of a pull or a band, as no saddle converged", "neighbours_at_the_top_Å": "H 2.90, O 2.95, O 3.04, O 3.15, O 3.29, O 3.37", "next_site_eV": 0.14, "neighbours_there_Å": "O 2.91, O 3.01, H 3.04, O 3.23, O 3.26", "guest_moves_Å": 1.2, "film's_largest_move_Å": 2.0}, {"top_eV": 0.57, "neighbours_at_the_top_Å": "O 2.77, H 2.86, H 2.87, H 3.06, O 3.30", "next_site_eV": 0.51, "neighbours_there_Å": "O 2.83, H 2.88, O 2.94, O 3.26, O 3.43", "guest_moves_Å": 5.4, "film's_largest_move_Å": 2.0, "lesser_sites_passed": 2}, {"top_eV": 0.59, "neighbours_at_the_top_Å": "H 2.73, O 2.77, H 2.88, O 3.00, O 3.08", "next_site_eV": 0.0, "neighbours_there_Å": "O 2.97, O 2.98, O 3.02, O 3.16", "guest_moves_Å": 6.5, "film's_largest_move_Å": 1.9, "lesser_sites_passed": 1}], "film's_bonds_changed_at_the_end": "none", "lasting_change_in_the_film_eV": 0.0}}, "cell 3": {"search": "174 pulls and 7 bands met 50 sites and 16 converged saddles, in 6,883 force calls, of which the last 3,957 gained little or nothing.", "barrier_eV": {"r²SCAN": 0.36, "r²SCAN+rVV10": 0.43, "PBEsol": 0.39, "HSE06": 0.27, "DD-PBE0": 0.28}, "r²SCAN": {"lowest_site": {"film's_bonds_changed": "none", "neighbours_Å": "O 2.91, O 2.95, H 2.98, O 3.04, O 3.06, O 3.13", "guest's_Bader_charge_e": 0.92, "cell's_moment_μB": 0, "film's_strain_energy_eV": 0.27, "atoms_within_3.6_Å_of_the_guest_xyz": "O -0.61 2.47 -1.42; O -1.36 -1.08 2.38; H 2.17 0.87 -1.85; O 1.82 1.95 1.48; O 0.92 -0.02 2.93; O -1.98 2.30 0.77; H -2.91 -1.50 -0.40; H -2.35 -0.08 -2.45; Si -0.64 -0.02 3.39; H -3.45 -0.03 0.45; C 1.84 1.62 -2.58"}, "highest_top": {"distance_from_the_lowest_site_Å": 9.1, "film's_bonds_changed_since_then": "none", "neighbours_Å": "O 2.87, O 2.97", "guest's_Bader_charge_e": 0.94, "cell's_moment_μB": 0, "film's_strain_energy_eV": 0.18, "atoms_within_3.6_Å_of_the_guest_xyz": "O 2.13 0.98 1.66; O 1.16 -1.29 2.40; H 0.26 3.18 0.21; H -1.65 1.42 -2.55; H -0.10 2.30 -2.48; H -1.69 -2.34 2.02; H -2.83 -0.33 2.11; H 1.86 3.00 -0.56"}, "hops": [{"top_eV": 0.19, "top_is": "the highest point of a pull or a band, as no saddle converged", "neighbours_at_the_top_Å": "O 2.80, O 2.91", "next_site_eV": 0.01, "neighbours_there_Å": "O 2.90, O 2.91, O 3.07", "guest_moves_Å": 3.6, "film's_largest_move_Å": 2.0}, {"top_eV": 0.18, "neighbours_at_the_top_Å": "O 2.95, H 2.97, O 3.04, O 3.14", "next_site_eV": 0.08, "neighbours_there_Å": "O 2.84, O 2.92, O 3.09, O 3.26", "guest_moves_Å": 5.5, "film's_largest_move_Å": 1.0, "lesser_sites_passed": 1}, {"top_eV": 0.36, "neighbours_at_the_top_Å": "O 2.87, O 2.97", "next_site_eV": 0.31, "neighbours_there_Å": "H 2.83, O 3.09, O 3.16, O 3.16, O 3.16", "guest_moves_Å": 7.1, "film's_largest_move_Å": 1.1, "lesser_sites_passed": 2}], "film's_bonds_changed_at_the_end": "none", "lasting_change_in_the_film_eV": 0.0}}}, "run_times": ["further relaxations at one charge, in r²SCAN at the searches' cutoff, in our DFT code, 3 runs (145 atoms): 871 to 1,455 s each on 8 vCPUs (Intel Xeon).", "a stretch of the search for hops, in r²SCAN at the searches' cutoff, in our DFT code, 6 runs (145 atoms): 1,502 to 7,854 s each on 16 vCPUs (AMD EPYC).", "single points in r²SCAN, with the search for lower states, in our DFT code, 9 runs (144 to 145 atoms): 61 to 947 s each on 8 vCPUs (AMD EPYC, AMD EPYC 9755, Intel Xeon).", "single points in r²SCAN, then r²SCAN+rVV10, then PBEsol, with the search for lower states, in our DFT code, 9 runs (145 atoms): 70 to 308 s each on 8 vCPUs (AMD EPYC, AMD EPYC 9755, Intel Xeon).", "single points in HSE06, then DD-PBE0, with the search for lower states, in our DFT code, 9 runs (145 atoms): 16 to 29 s each on one H100.", "relaxations of the film with the guest taken out, in r²SCAN at the searches' cutoff, in our DFT code, 3 runs (144 atoms): 254 to 401 s each on 4 vCPUs (AMD EPYC)."]}